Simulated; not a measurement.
{"formula": "Au6Zn8Ge", "space_group": "R-3", "property": "optical response and colour of a metal", "method": {"name": "r²SCAN", "program": "dft", "known_error": "In our tests on 21 metals, its reflectance near 633 nm missed the measured one by 4 percentage points in the median, but by 19 to 28 in copper, TiN and AuAl₂, and in an earlier test by 38 in VN."}, "notes": ["The spectrum is that of independent particles, without local fields or spin–orbit coupling. The free electrons' damping isn't calculated, but taken as 0.1 eV. The transitions between bands are smeared by 0.1 eV, and their lifetimes, which would smooth peaks and dips, are left out.", "A reflectance is a flat surface's at normal incidence, and the colour is that of its mirror reflection in daylight. They and ε are means over polarisations. The film is free-standing and has that mean ε, and the sunlight is AM1.5G. The sphere is far smaller than the wavelength, and a value for a range is a mean over photon energy.", "r²SCAN puts the filled d bands of Au too high, so any transitions from them begin too low, in a true metal by some tenths of an eV.", "The lowest plasmon is taken as the first energy at which ε₁ rises through zero with an ε₂ under 2, or under 5 if that zero is sharp. The strongest peak of energy loss can lie far higher. Over 8 eV ε₁ often grazes zero, so the plasmon can be many eV wide, and another zero could have counted. Its energy hasn't been tested against measurement."], "structure": {"cell": {"a": 7.461, "c": 16.205}, "sites": [["Au", "18f", 0.0012, 0.3362, 0.0566], ["Zn", "6c", 0, 0, 0.3319], ["Zn", "18f", 0.0019, 0.3392, 0.8803], ["Ge", "3a", 0, 0, 0]], "relaxed_in": "r²SCAN", "starting_structure": "a calculated one from the Alexandria database"}, "values": {"unscreened_plasma_energy_of_free_electrons_eV": 5.16, "least_unscreened_plasma_energy_over_polarisations_eV": 4.22, "polarisation_of_plasmon_and_onset": "across c", "lowest_plasmon_eV": 11.55, "interband_onset_eV": null, "reflectance_percent": {"450 nm": 67, "550 nm": 67, "633 nm": 71, "650 nm": 71}, "permittivity_at_633_nm": {"ε1": -15, "ε2": 21}, "interband_ε2": {"0.5 eV": 120, "0.75 eV": 56, "1 eV": 38, "1.25 eV": 34, "1.5 eV": 34, "2 eV": 20, "3 eV": 12, "5 eV": 4.4}, "plasmonic_quality_−ε1/ε2_at_633_nm": 0.7, "colour_CIELAB": {"L*": 86, "a*": 2, "b*": 1, "C*": 2}, "sunlight_absorbed_by_an_opaque_piece_percent": 29, "daylight_through_a_10_nm_film_percent": 21, "width_of_hyperbolic_range_eV": 0.0, "absorption_of_a_small_sphere_in_water_um2_per_um3": {"400 to 700 nm": 13, "700 to 1350 nm": 3.3}, "mean_interband_ε2_from_800_to_2500_nm": 49}, "ground_state": {"method": "r²SCAN", "program": "dft", "energy_above_hull_meV_per_atom": 44, "magnetic_order": "none"}, "notes_on_the_results": {"notes": ["The free electrons' plasma energy is 5.16 eV (5.6 across c and 4.2 along c). The plasmon is given for light polarised across c, where the crystal conducts best. With the transitions between bands, the lowest plasmon lies at 11.55 eV, where that polarisation's ε₁ rises through zero and ε₂, with the free electrons' part, is 1.7.", "For light polarised across c, the ε₂ of the transitions between bands is already over 1 at 0.3 eV, the lowest energy that is looked at, so no onset is given. A clear window, in which it stays under 1 just above the plasmon, is looked for only where the plasmon lies under 5 eV.", "At 633 nm, by axis, ε is −19 + 20i across c and −6.0 + 25i along c. Depending on the polarisation, it reflects 75% across c and 62% along c, a contrast of 13 points.", "The absorption of a small sphere of it in water has no strong, clear peak between 0.5 and 5 eV, but rises to 121 μm² per μm³ by 5 eV. The sphere's plasmon needs ε₁ near −3.5 and a small ε₂.", "From 1.02 eV to 1.56 eV, ε₁ is negative for one polarisation and positive for another. But to count as hyperbolic it has to be larger in size than ε₂ in both, and no such range is 0.05 eV wide. Within that stretch it comes nearest at 1.36 eV, where ε is −23 + 35i across c and 5.5 + 35i along c."]}, "run_times": {"this_property": ["r²SCAN single point with independent-particle optics (15 atoms, 324 k-points, 190 bands, k·p interpolation between the k-points): 80 s on 16 vCPUs (Intel Xeon)."]}}